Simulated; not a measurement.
{"formula": "La4YP5", "space_group": "I4/m", "property": "orbital make-up of the electronic states", "method": {"name": "r²SCAN+rVV10, with Löwdin's projections of the states", "program": "our DFT code", "known_error": "In our tests on 61 crystals, our DFT code and VASP agreed within 0.05 eV on a centre and 1 point on a share nine times in ten, but another choice of orbitals often changes a share by 10 to 60% of itself, and typically moves a centre by 0.1 eV, or by 0.3 for an early metal's d and 0.7 for a metal's p."}, "notes": ["Our DFT code projects the states on free atoms' orbitals, made orthogonal by Löwdin's method, and our own script averages over energy, so counts and shares are approximate.", "A shell's centre is the mean energy of the middle 80% of its filled states, over all its element's atoms, and its marks are the means around their 10% and 90% points. Its count includes its share of the bonds, so a formally empty shell has one too.", "Energies are from the Fermi level, and states are counted down to −12 eV, or −17 for La 5d, Y 4d and P 3p. A shell may have gaps between its marks, so its centre is a mean and needn't be a level. Weight in a distant band can pull a mark far out, and the centre too.", "Densities of states are of both spins, and are converged to about 5%, except beside narrow peaks and in dips. Those at the Fermi level are averaged over about 0.1 eV, so beside a steep edge they take in its tail.", "The rest of the states lies in shells that aren't named, such as most elements' outer s, or in no orbital, as between the atoms. Most metals' empty p shells aren't projected on, so their neighbours' counts and shares take in part of that weight.", "The d shells of La and Y are wide enough to take in part of the neighbours' states, so their weight in the filled states and at the Fermi level can be too high.", "The f shell of La is empty in the free atom, so its count is mixed in from other states, and its weight in the filled states and at the Fermi level depends much on the projection."], "caution": "The crystal's structure or ground state is in some doubt; see the notes after the results.", "values": {"filled_shells": {"La 5d": {"electrons_per_atom": 1.9, "centre_eV": null, "lower_mark_eV": null, "upper_mark_eV": -0.9}, "La 4f": {"electrons_per_atom": 0.2, "centre_eV": -1.2, "lower_mark_eV": -4.5, "upper_mark_eV": -0.4}, "Y 4d": {"electrons_per_atom": 1.8, "centre_eV": null, "lower_mark_eV": null, "upper_mark_eV": -0.9}, "P 3p": {"electrons_per_atom": 4.0, "centre_eV": -1.6, "lower_mark_eV": -3.0, "upper_mark_eV": -0.7}}, "states_at_the_fermi_level_per_eV_per_atom": 0.027, "mean_states_per_eV_per_atom_in_ranges_from_the_fermi_level": {"−1.5 to 0 eV": 0.91, "−0.3 to 0 eV": 0.072, "0 to 0.3 eV": 0.033, "0 to 1.5 eV": 0.18}, "shares_at_the_fermi_level_percent": {"P 3p": 60, "La 5d": 23, "La 4f": 11, "Y 4d": 4, "the rest": 2}, "states_at_the_fermi_level_per_eV_per_atom_of_its_element": {"La 5d": 0.015, "La 4f": 0.007, "Y 4d": 0.011, "P 3p": 0.032}}, "structure": {"cell": {"a": 9.446, "c": 5.986}, "sites": [["La", "8h", 0.201, 0.4014, 0], ["Y", "2a", 0, 0, 0], ["P", "2b", 0, 0, 0.5], ["P", "8h", 0.0972, 0.7076, 0]], "relaxed_in": "r²SCAN+rVV10", "starting_structure": "a calculated one from the Alexandria database"}, "ground_state": {"method": "r²SCAN+rVV10", "program": "our DFT code", "energy_above_hull_meV_per_atom": 20, "magnetic_order": "none"}, "notes_on_the_results": {"notes": ["Part of La 5d lies far down, among the s bands, which pull its lower mark down to −8.8 eV, and can pull its centre too, which comes out at −2.42 eV, so neither is given as a value.", "Part of Y 4d lies far down, among the s bands, which pull its lower mark down to −8.4 eV, and can pull its centre too, which comes out at −2.22 eV, so neither is given as a value.", "Within 1.5 eV of the Fermi level the density of states, per eV and atom and averaged over about 0.1 eV, is highest (1.91) at the lower end of that range. Within 1.5 eV of the Fermi level it is lowest (0.018) at +0.05 eV.", "The remaining notes are on the crystal's structure and ground state.", "The ground state's bands, in r²SCAN+rVV10, touch or overlap only slightly, and that functional can close a real gap."]}, "run_times": {"this_property": ["Our DFT code, r²SCAN+rVV10 single point with density of states (10 atoms, 7×7×7 k-mesh, 13×13×13 k-mesh for the density of states): 31 s on 16 vCPUs (AMD EPYC)."]}}